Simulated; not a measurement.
{"formula": "LaPdCuSb2", "space_group": "P4/nmm", "property": "relaxed structure and formation energy", "method": {"name": "r²SCAN", "program": "dft", "known_error": "On compounds other than oxides and halides in our tests, it missed measured formation enthalpies by 0.06 eV per atom and volumes by 1.6% on average. Its competing phases and elements may have used any of our builds. Put on one zero, their energies agreed within 0.13 meV per atom in nine of ten, but about one magnetic run in fifty ended in another state."}, "notes": ["A learned potential took the relaxation's first steps, and DFT finished it. No distortion of lower symmetry was looked for, except any that an order of spins or orbitals brings, so the crystal may be unstable against one.", "The values with spin–orbit coupling rest on a further run, with no atom moved. All the others leave it out.", "The hull is built from a list of measured and predicted phases of these elements, in the same method. Most of those were relaxed by a learned potential and then loosely by DFT, which in a few left the potential's cell as it was.", "In our tests the cohesive energies of 22 transition metals missed by 0.4 eV per atom on average, and a compound carries its elements' errors in proportion.", "The states at the Fermi level are averaged over about 0.1 eV.", "A label such as Sb1 counts that element's sites, in the structure's order.", "Our list of phases has no other structure of this formula, so none was compared."], "values": {"formation_energy_eV_per_atom": -0.766, "energy_above_hull_meV_per_atom": 46, "cohesive_energy_eV_per_atom": 4.17, "band_gap_eV": 0.0, "states_at_fermi_level_per_eV_per_atom": 0.48, "unenhanced_sommerfeld_coefficient_mJ_per_K2_per_mol_of_atoms": 1.13, "density_g_per_cm3": 8.18, "volume_Å3_per_atom": 22.42, "magnetic_order": "none", "formation_energy_with_spin_orbit_eV_per_atom": -0.763, "band_gap_with_spin_orbit_eV": 0.0, "states_at_fermi_level_with_spin_orbit_per_eV_per_atom": 0.47, "dimensions_of_bonding": 3, "is_polar": false, "nearest_neighbours_Å": {"Cu–Sb": 2.52, "Pd–Sb": 2.7, "La–Pd": 3.38}, "neighbours": {"La": "4 Pd at 3.38 Å, 8 Sb (4 at 3.46 and 4 at 3.59 Å) and 4 Cu at 3.59 Å [1 more Sb at 3.82 Å]", "Pd": "4 Sb at 2.70 Å, 4 Pd at 3.29 Å and 4 La at 3.38 Å", "Cu": "5 Sb (1 at 2.52 and 4 at 2.66 Å) and 4 La at 3.59 Å", "Sb1": "4 Cu at 2.66 Å, 4 Sb at 3.29 Å and 4 La at 3.59 Å", "Sb2": "1 Cu at 2.52 Å, 4 Pd at 2.70 Å and 4 La at 3.46 Å [1 more La at 3.82 Å]"}, "lowest_mixture_of_other_formulas": [{"formula": "LaPd2Sb2", "space_group": "P4/nmm", "share_of_atoms": 0.5, "formation_energy_eV_per_atom": -0.955, "structure_is_from": "the Materials Project"}, {"formula": "LaCuSb2", "space_group": "P4/nmm", "share_of_atoms": 0.4, "formation_energy_eV_per_atom": -0.834, "structure_is_from": "the Materials Project"}, {"formula": "Cu", "share_of_atoms": 0.1}], "energy_above_that_mixture_meV_per_atom": 46}, "structure": {"origin_choice": 2, "cell": {"a": 4.652, "c": 10.363}, "sites": [["La", "2c", 0.25, 0.25, 0.2365], ["Pd", "2a", 0.75, 0.25, 0], ["Cu", "2c", 0.25, 0.25, 0.6246], ["Sb", "2b", 0.75, 0.25, 0.5], ["Sb", "2c", 0.25, 0.25, 0.8677]], "relaxed_in": "r²SCAN", "before_relaxation": {"source": "a calculated one from the Open Quantum Materials Database", "space_group": "P4/nmm", "origin_choice": 2, "cell": {"a": 4.666, "c": 10.381}, "sites": [["La", "2c", 0.25, 0.25, 0.2386], ["Pd", "2a", 0.75, 0.25, 0], ["Cu", "2c", 0.25, 0.25, 0.6259], ["Sb", "2b", 0.75, 0.25, 0.5], ["Sb", "2c", 0.25, 0.25, 0.8687]]}}, "notes_on_the_results": {"notes": ["The formation energy is relative to double hcp La, fcc Pd (ferromagnetic in r²SCAN, unlike the real metal; the moments lower that metal by about 10 meV per Pd atom), fcc Cu and rhombohedral Sb.", "No lower state came from starting with parallel or opposed spins."]}, "run_times": {"relaxation_and_ground_state": ["The learned potential PET-MAD, first guess at the structure, which DFT may not use (10 atoms): 16 s on 4 vCPUs (AMD EPYC).", "r²SCAN single point, 8 runs: from 10 s (10 atoms, 144 k-points, light settings) to 32 s (20 atoms, 72 k-points, spin-polarised, light settings) on 4 vCPUs (AMD EPYC), summing to 2.4 min.", "r²SCAN single point, 2 runs (20 atoms, 72 k-points, spin-polarised, light settings): 17 to 23 s each on 16 vCPUs (AMD EPYC).", "r²SCAN relaxation (10 atoms, 192 k-points, 6 steps): 12 s on 16 vCPUs (AMD EPYC).", "r²SCAN single point with band energies (10 atoms, 196 k-points, bands at 121 k-points): 12 s on 16 vCPUs (AMD EPYC).", "r²SCAN single point with density of states (10 atoms, 147 k-points, 1,176-point k-mesh for the density of states): 13 s on 16 vCPUs (AMD EPYC).", "r²SCAN+SOC single point with density of states (10 atoms, 147 k-points, 1,176-point k-mesh for the density of states): 35 s on 16 vCPUs (AMD EPYC).", "Together these used 41 vCPU-minutes."]}}